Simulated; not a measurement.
{"formula": "Ta4C2AsP", "space_group": "P-6m2", "property": "relaxed structure and formation energy", "method": {"name": "r²SCAN", "program": "dft", "known_error": "On compounds other than oxides and halides in our tests, it missed measured formation enthalpies by 0.06 eV per atom and volumes by 1.6% on average. Its competing phases and elements may have used any of our builds. Put on one zero, their energies agreed within 0.13 meV per atom in nine of ten, but about one magnetic run in fifty ended in another state."}, "notes": ["A learned potential took the relaxation's first steps, and DFT finished it. No distortion of lower symmetry was looked for, except any that an order of spins or orbitals brings, so the crystal may be unstable against one.", "The values with spin–orbit coupling rest on a further run, with no atom moved. All the others leave it out.", "The hull is built from a list of measured and predicted phases of these elements, in the same method. Most of those were relaxed by a learned potential and then loosely by DFT, which in a few left the potential's cell as it was.", "In our tests the cohesive energies of 22 transition metals missed by 0.4 eV per atom on average, and a compound carries its elements' errors in proportion.", "The states at the Fermi level are averaged over about 0.1 eV.", "A label such as Ta1 counts that element's sites, in the structure's order.", "Our list of phases has no other structure of this formula, so none was compared."], "structure": {"cell": {"a": 3.312, "c": 11.646}, "sites": [["Ta", "2g", 0, 0, 0.3525], ["Ta", "2h", "1/3", "2/3", 0.1592], ["C", "2i", "2/3", "1/3", 0.254], ["As", "1a", 0, 0, 0], ["P", "1d", "1/3", "2/3", 0.5]], "relaxed_in": "r²SCAN", "before_relaxation": {"source": "a calculated one from the Open Quantum Materials Database", "space_group": "P-6m2", "cell": {"a": 3.314, "c": 11.769}, "sites": [["Ta", "2g", 0, 0, 0.3534], ["Ta", "2h", "1/3", "2/3", 0.16], ["C", "2i", "2/3", "1/3", 0.2546], ["As", "1a", 0, 0, 0], ["P", "1d", "1/3", "2/3", 0.5]]}}, "values": {"formation_energy_eV_per_atom": -0.75, "energy_above_hull_meV_per_atom": 14, "cohesive_energy_eV_per_atom": 7.41, "band_gap_eV": 0.0, "states_at_fermi_level_per_eV_per_atom": 0.3, "unenhanced_sommerfeld_coefficient_mJ_per_K2_per_mol_of_atoms": 0.7, "density_g_per_cm3": 12.81, "volume_Å3_per_atom": 13.83, "magnetic_order": "none", "formation_energy_with_spin_orbit_eV_per_atom": -0.744, "band_gap_with_spin_orbit_eV": 0.0, "states_at_fermi_level_with_spin_orbit_per_eV_per_atom": 0.3, "dimensions_of_bonding": 3, "is_polar": false, "nearest_neighbours_Å": {"Ta–C": 2.21, "Ta–P": 2.57, "Ta–As": 2.66}, "neighbours": {"Ta1": "3 C at 2.23 Å, 3 P at 2.57 Å and 10 Ta (3 at 2.95, 6 at 3.31 and 1 at 3.44 Å) [TaC₃P₃ octahedron, angles 80 to 96°]", "Ta2": "3 C at 2.21 Å, 3 As at 2.66 Å and 9 Ta (3 at 2.95 and 6 at 3.31 Å) [TaC₃As₃ octahedron, angles 77 to 97°]", "C": "6 Ta (3 at 2.21 and 3 at 2.23 Å)", "As": "6 Ta at 2.66 Å", "P": "6 Ta at 2.57 Å"}, "lowest_mixture_of_other_formulas": [{"formula": "Ta6C5", "space_group": "P3_112", "share_of_atoms": 0.458, "formation_energy_eV_per_atom": -0.718, "structure_is_by_analogy": true}, {"formula": "TaP", "space_group": "I4_1md", "share_of_atoms": 0.25, "formation_energy_eV_per_atom": -1.028, "structure_is_from": "the Materials Project"}, {"formula": "Ta2CAs", "space_group": "P6_3/mmc", "share_of_atoms": 0.167, "formation_energy_eV_per_atom": -0.667, "structure_is_by_analogy": true}, {"formula": "TaAs2", "space_group": "C2/m", "share_of_atoms": 0.125, "formation_energy_eV_per_atom": -0.537, "structure_is_from": "the Materials Project"}], "energy_above_that_mixture_meV_per_atom": 14}, "notes_on_the_results": {"notes": ["Through its 3 C and 3 P, Ta1 shares a face with 1 Ta, edges with 9 Ta, and corners with 9 Ta (Ta–C/P–Ta 136 to 179°). Through its 3 C and 3 As, Ta2 shares a face with 1 Ta, edges with 9 Ta, and corners with 9 Ta (Ta–C/As–Ta 138 to 179°).", "The formation energy is relative to bcc Ta, graphite, black As (not its usual form) and black P (measured enthalpies usually start from red P or else from white P, which lies higher).", "No lower state came from starting with parallel spins."]}, "run_times": {"relaxation_and_ground_state": ["The learned potential PET-MAD, first guess at the structure, which DFT may not use (8 atoms): 13 s on 4 vCPUs (AMD EPYC).", "r²SCAN single point, 5 runs (8 atoms): from 8 s (363 k-points, light settings) to 17 s (1,125 k-points) on 4 vCPUs (AMD EPYC), summing to 59 s.", "r²SCAN relaxation (8 atoms, 484 k-points, 5 steps): 22 s on 4 vCPUs (AMD EPYC).", "r²SCAN relaxation (8 atoms, 1,125 k-points, 4 steps): 9 s on 16 vCPUs (AMD EPYC).", "r²SCAN single point with band energies (8 atoms, 576 k-points, bands at 184 k-points): 20 s on 4 vCPUs (AMD EPYC).", "r²SCAN single point with density of states (8 atoms, 243 k-points, 1,944-point k-mesh for the density of states): 21 s on 4 vCPUs (AMD EPYC).", "r²SCAN+SOC single point with density of states (8 atoms, 243 k-points, 1,944-point k-mesh for the density of states): 19 s on 16 vCPUs (AMD EPYC).", "Together these used 16 vCPU-minutes."]}}